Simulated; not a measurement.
{"formula": "Cs2CuNbSe4", "space_group": "Fddd", "property": "band gap", "method": {"name": "HSE06, without phonons or spin–orbit coupling, but for the values that name the coupling", "program": "dft", "known_error": "In our tests on nine compounds of Cu with an early transition metal, HSE06 was usually too wide, by 0.3 eV on average, and in two such oxides of Ag it was within 0.25."}, "notes": ["HSE06's band edges were sought on its k-mesh, at points where the ground state's bands lie at or near their edges, and where its own levels pointed to a narrower gap. So a place that symmetry doesn't fix is usually taken from those bands, and is only rough.", "Coordinates of k are in the reciprocal axes of the conventional cell."], "values": {"band_gap_eV": 2.54, "gap_type": "indirect", "valence_top_at": "near k = (0.57, 0.08, 0.08)", "conduction_bottom_at": "Γ", "least_direct_gap_eV": 2.91, "least_direct_gap_at": "Γ", "band_gap_with_spin_orbit_eV": 2.51}, "structure": {"origin_choice": 2, "cell": {"a": 5.773, "b": 14.454, "c": 25.259}, "sites": [["Cs", "16g", 0.125, 0.125, 0.4461], ["Cu", "8a", 0.125, 0.125, 0.125], ["Nb", "8b", 0.125, 0.125, 0.625], ["Se", "32h", 0.1219, 0.2796, 0.9295]], "relaxed_in": "r²SCAN+rVV10", "starting_structure": "a measured one from the Crystallography Open Database"}, "ground_state": {"method": "r²SCAN+rVV10", "program": "dft", "energy_above_hull_meV_per_atom": 0, "band_gap_eV": 1.87, "magnetic_order": "none"}, "notes_on_the_results": {"notes": ["The gap with spin–orbit coupling is HSE06's, less the 0.03 eV that the coupling takes from the gap in r²SCAN on this structure."]}, "run_times": {"this_property": ["HSE06 single point with band energies (16 atoms, 24 k-points, bands at 2 k-points): 38 s on 32 vCPUs (Intel Xeon).", "r²SCAN single point, 2 runs (16 atoms): 13 s (20 k-points) and 23 s (80 k-points) on 4 vCPUs (AMD EPYC).", "r²SCAN single point with band energies, 3 runs (16 atoms, 20 k-points): from 7 s (bands at 27 k-points) to 17 s (bands at 45 k-points) on 16 vCPUs, summing to 38 s.", "r²SCAN+SOC single point with band energies (16 atoms, 20 k-points, with a search for the band edges over many further k-points): 20 s on 16 vCPUs (AMD EPYC).", "Together these used 38 vCPU-minutes.", "Of these, the runs added for a study of the band edges with spin–orbit coupling (methods run: r²SCAN, r²SCAN+SOC) used 18 vCPU-minutes.", "A calculation may also rest on runs that weren't added for it."]}}